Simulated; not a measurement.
{"formula": "Sc3Ru3Ge2Si", "space_group": "P-62m", "property": "relaxed structure and formation energy", "method": {"name": "r²SCAN", "program": "dft", "known_error": "On alloys and other crystals with few anions or none in our tests, it missed measured formation enthalpies by 0.05 eV per atom and volumes by 1.5% on average. Its competing phases and elements may have used one too. Put on one zero, their energies agreed within 0.13 meV per atom in nine of ten, but about one magnetic run in fifty ended in another state."}, "notes": ["A learned potential took the relaxation's first steps, and DFT finished it. No distortion of lower symmetry was looked for, except any that an order of spins or orbitals brings, so the crystal may be unstable against one.", "The hull is built from a list of measured and predicted phases of these elements, in the same method. Most of those were relaxed by a learned potential and then loosely by DFT, which in a few left the potential's cell as it was.", "In our tests the cohesive energies of 22 transition metals missed by 0.4 eV per atom on average, and a compound carries its elements' errors in proportion.", "The states at the Fermi level are averaged over about 0.1 eV.", "Our list of phases has no other structure of this formula, so none was compared."], "structure": {"cell": {"a": 6.964, "c": 3.374}, "sites": [["Sc", "3f", 0.3972, 0, 0], ["Ru", "3g", 0.7533, 0, 0.5], ["Ge", "2d", "1/3", "2/3", 0.5], ["Si", "1a", 0, 0, 0]], "relaxed_in": "r²SCAN", "before_relaxation": {"source": "a calculated one from the Open Quantum Materials Database", "space_group": "P-62m", "cell": {"a": 6.977, "c": 3.412}, "sites": [["Sc", "3f", 0.3984, 0, 0], ["Ru", "3g", 0.7529, 0, 0.5], ["Ge", "2d", "1/3", "2/3", 0.5], ["Si", "1a", 0, 0, 0]]}}, "values": {"formation_energy_eV_per_atom": -0.956, "energy_above_hull_meV_per_atom": 0, "cohesive_energy_eV_per_atom": 5.78, "band_gap_eV": 0.0, "states_at_fermi_level_per_eV_per_atom": 0.24, "unenhanced_sommerfeld_coefficient_mJ_per_K2_per_mol_of_atoms": 0.57, "density_g_per_cm3": 7.17, "volume_Å3_per_atom": 15.74, "magnetic_order": "none", "dimensions_of_bonding": 3, "is_polar": false, "nearest_neighbours_Å": {"Ru–Si": 2.41, "Ru–Ge": 2.67, "Sc–Ge": 2.72}, "neighbours": {"Sc": "4 Ge at 2.72 Å, 1 Si at 2.77 Å, 6 Ru (4 at 2.95 and 2 at 3.00 Å) and 2 Sc at 3.37 Å", "Ru": "2 Si at 2.41 Å (89° apart), 2 Ge at 2.67 Å, 6 Sc (4 at 2.95 and 2 at 3.00 Å) and 2 Ru at 2.98 Å", "Ge": "3 Ru at 2.67 Å and 6 Sc at 2.72 Å", "Si": "6 Ru at 2.41 Å and 3 Sc at 2.77 Å"}, "shortest_distances_of_other_pairs_Å": {"Ge–Ge": 3.37, "Si–Si": 3.37}, "lowest_mixture_of_other_formulas": [{"formula": "ScRuGe", "space_group": "P-62m", "share_of_atoms": 0.667, "formation_energy_eV_per_atom": -0.849, "structure_is_from": "the Materials Project"}, {"formula": "ScRuSi", "space_group": "P-62m", "share_of_atoms": 0.333, "formation_energy_eV_per_atom": -0.969, "structure_is_from": "the Materials Project"}], "energy_above_that_mixture_meV_per_atom": -67}, "notes_on_the_results": {"notes": ["The formation energy is relative to hcp Sc (ferromagnetic in r²SCAN, unlike the real metal; the moments lower it by about 40 meV per atom), hcp Ru, diamond Ge and diamond Si.", "The relaxed crystal is itself among the listed phases, one from OQMD.", "No lower state came from starting with parallel spins."]}, "run_times": {"relaxation_and_ground_state": ["The learned potential PET-MAD, first guess at the structure, which DFT may not use (9 atoms): 26 s on 4 vCPUs (AMD EPYC).", "r²SCAN single point, 5 runs (9 atoms): from 11 s (275 k-points, light settings) to 24 s (275 k-points, spin-polarised, light settings) on 4 vCPUs (AMD EPYC), summing to 88 s.", "r²SCAN relaxation (9 atoms, 297 k-points, 5 steps): 19 s on 4 vCPUs (AMD EPYC).", "r²SCAN single point with band energies (9 atoms, 432 k-points, bands at 158 k-points): 15 s on 16 vCPUs (AMD EPYC).", "Together these used 13 vCPU-minutes."]}}